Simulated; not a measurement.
{"formula": "C10H6N2O4", "space_group": "C2/c", "property": "effective masses", "method": {"name": "r²SCAN+rVV10 without spin–orbit coupling or phonons, as the bare bands' conductivity masses, averaged over each edge's carriers at 300 K", "program": "The DFT code and BoltzTraP2 26.3.1"}, "notes": ["A carrier's mass is the harmonic mean over directions.", "The distance to the next band is the least at one k-point, among the states within 0.1 eV of the edge.", "A density-of-states mass gives the effective density of states at 300 K, and can lie under the conductivity mass where a band isn't parabolic.", "Coordinates of k are in the reciprocal axes of the conventional cell.", "The remaining notes are on the crystal's structure and ground state.", "In a crystal of molecules, the gap in r²SCAN+rVV10 was typically 35 to 45% narrower than by G₀W₀ in our tests."], "values": {"electron_mass_mₑ": 4.9, "electron_masses_by_direction_mₑ": {"along [101]": 2.2, "at 17° from [10−1]": 8.0, "along b": 38}, "electron_density_of_states_mass_mₑ": 8.7, "effective_density_of_conduction_states_at_300_K_per_cm3": 6.5e+20, "conduction_bottom_at": "zone-boundary point k = (0.5, 0.5, −0.5)", "distance_to_the_next_conduction_band_eV": 0.05, "hole_mass_mₑ": 14, "hole_masses_by_direction_mₑ": {"at 6° from [10−1]": 9.0, "along b": 12, "at 23° from [101]": 49}, "hole_density_of_states_mass_mₑ": 12, "effective_density_of_valence_states_at_300_K_per_cm3": 1e+21, "valence_top_at": "Γ", "distance_to_the_next_valence_band_eV": 0.0}, "structure": {"cell": {"a": 10.319, "b": 11.502, "c": 7.736, "beta": 108.82}, "sites": [["C", "4e", 0, 0.0908, 0.25], ["C", "4e", 0, 0.8527, 0.25], ["C", "8f", 0.0668, 0.4057, 0.2616], ["C", "8f", 0.1071, 0.0309, 0.3758], ["C", "8f", 0.1068, 0.0893, 0.8773], ["C", "8f", 0.1159, 0.2835, 0.2738], ["H", "8f", 0.1332, 0.4797, 0.271], ["H", "8f", 0.1879, 0.1379, 0.9743], ["H", "8f", 0.1876, 0.0793, 0.4734], ["O", "8f", 0.068, 0.3239, 0.8896], ["O", "8f", 0.2309, 0.2484, 0.2994], ["N", "4e", 0, 0.2129, 0.25], ["N", "4e", 0, 0.7267, 0.25]], "relaxed_in": "r²SCAN+rVV10", "starting_structure": "a measured one from the Crystallography Open Database"}, "ground_state": {"method": "r²SCAN+rVV10", "program": "dft", "energy_above_hull_meV_per_atom": 398, "magnetic_order": "none"}, "notes_on_the_results": {"notes": ["The remaining notes are on the crystal's structure and ground state.", "Its volume ends 7% smaller than in the measured structure from which it began. The calculation leaves out thermal and zero-point expansion."], "on_the_method": {"known_error": "We have no test on crystals of molecules or on bands as narrow as its electrons' and holes', whose masses depend strongly on the functional, and whose real carriers often hop as small polarons."}}, "run_times": {"this_property": ["r²SCAN+rVV10 single point with band energies, 6 runs (44 atoms, 3×3×3 k-mesh): from 6 s (bands at 1 k-point) to 53 s (bands at 320 k-points) on 16 vCPUs, summing to 2.8 min.", "BoltzTraP2, band interpolation and Boltzmann transport (44 atoms, 8 bands, 465 irreducible k-points): 6 s on 4 vCPUs (AMD EPYC).", "Together these used 45 vCPU-minutes."]}}